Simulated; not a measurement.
{"formula": "Fe2O3", "space_group": "R-3c", "property": "surface energy and band edges", "of": {"face": "(1 0 -1 1)", "termination": "O, with Fe at 0.37 Å beneath it as cut"}, "method": {"name": "r²SCAN+U (U = 2.5 eV on Fe) on a slab, with HSE06 for the band edges that are marked so", "program": "dft", "known_error": "Magnets with a gap are untested, and on ten faces of other crystals ionisation energies were on average 0.8 eV too low in r²SCAN and 0.4 eV off in HSE06, and up to 1.7 and 1.1 too low. No slab in those tests had a U."}, "notes": ["The slab was started in the crystal's magnetic order, and no other was tried at the face.", "The band edges are the crystal's own, and leave out the face's states in the gap.", "The moments are sizes, for each element's outermost atoms, however deep those lie. Each is within a sphere whose radius is about 0.4 of its atom's shortest bond, so a change in that bond at the face changes the value by that alone.", "The cut breaks 24.7 Fe–O (1.95 to 2.12 Å) bonds per nm², for the two new faces together.", "With a U, the d or f electrons at a face may have several states, and no other was sought.", "The slab is bare and stoichiometric. A learned potential (PET-OMat) chose its cut and starting positions, from which r²SCAN+U relaxed it, with its middle held. A reconstruction may have been missed.", "The remaining notes are on the crystal's structure and ground state.", "In our tests on oxides, the gap in r²SCAN with a U missed measured ones by 0.5 eV on average, and was about as often too wide as too narrow.", "r²SCAN+U can choose the wrong magnetic order, or give one to a crystal that really has none."], "values": {"surface_energy_J_per_m2": 1.56, "ionisation_energy_eV": 6.92, "electron_affinity_eV": 4.48, "ionisation_energy_hse06_eV": 7.6, "electron_affinity_hse06_eV": 4.18, "gap_at_face_eV": 2.04, "filled_surface_states_above_valence_top_eV": 0.4, "tensile_surface_stress_averaged_over_directions_N_per_m": 0.2, "outer_atoms_move_out_from_slab_middle_A": {"O": 0.02}, "moment_within_spheres_of_topmost_atoms_μB": {"Fe": 3.59}, "their_moment_within_spheres_in_the_crystal_μB": {"Fe": 3.89}}, "measured": ["The measured ionisation energy is 6.6 eV, by photoelectron spectroscopy, on a film (Lohaus et al., Nature Communications, 2018).", "A measured value depends on the face, and on how clean and flat the surface was.", "Measured on Fe2O3 (α, R-3c): electron affinity 4.5 eV.", "Measured on Fe2O3 (hematite (alpha, corundum type), R-3c): ionisation energy 6.6 eV (film, photoelectron spectroscopy).", "Measured on Fe2O3 (R-3c): mean surface energy 1.357 J/m².", "Measured on Fe2O3 (R-3c): mean surface energy 1.35 J/m² (300 K)."], "structure": {"cell": {"a": 5.048, "c": 13.784}, "sites": [["Fe", "12c", 0, 0, 0.145], ["O", "18e", 0.3055, 0, 0.25]], "relaxed_in": "r²SCAN+U (U = 2.5 eV on Fe)", "starting_structure": "a measured one from the Crystallography Open Database", "slab": {"atoms": 50, "thickness_A": 20.8, "surface_cell": {"a": 5.05, "b": 5.44, "gamma": 117.6}}}, "ground_state": {"method": "r²SCAN+U", "program": "dft", "energy_above_hull_meV_per_atom": 0, "magnetic_order": "antiferromagnetic"}, "run_times": {"this_property": ["The learned potential PET-OMat, first guess at the structure, which DFT may not use (10 atoms): 11 s on 4 vCPUs (Intel Xeon).", "The learned potential PET-OMat, screening and relaxations of candidate slabs, 3 runs (at most 96 atoms): from 41 s (1 face) to 2.3 min (13 faces) on 16 vCPUs (Intel Xeon), summing to 3.7 min.", "r²SCAN+U relaxation in a fixed cell, 6 runs (spin-polarised, cell with vacuum): from 52 s (30 atoms, 16 k-points, 7 steps) to 3.5 min (50 atoms, 12 k-points, 5 steps) on 16 vCPUs, summing to 12 min.", "r²SCAN+U single point, 7 runs (spin-polarised, cell with vacuum): from 13 s (30 atoms, 9 k-points) to 1.8 min (50 atoms, 16 k-points) on 16 vCPUs, summing to 5.6 min.", "r²SCAN+U single point, 5 runs (spin-polarised): from 33 s (10 atoms, 96 k-points) to 98 s (30 atoms, 16 k-points, cell with vacuum) on 4 vCPUs, summing to 4.4 min.", "r²SCAN+U single point with band energies, 3 runs (50 atoms, 16 k-points, spin-polarised, cell with vacuum): from 65 s (bands at 14 k-points) to 2.4 min (bands at 38 k-points) on 16 vCPUs (AMD EPYC), summing to 5.8 min.", "r²SCAN+U single point with band energies (10 atoms, 4×4×4 k-mesh, bands at 1 k-point, spin-polarised): 10 s on 4 vCPUs (AMD EPYC).", "HSE06 single point with band energies (10 atoms, 4×4×4 k-mesh, bands at 3 k-points, spin-polarised): 45 s on 16 vCPUs (Intel Xeon).", "HSE06 single point, 3 runs (30 atoms, 9 k-points, spin-polarised, cell with vacuum): 6.3 to 15 min each on 16 vCPUs, summing to 29 min.", "Together these used 16 vCPU-hours.", "These runs were for 3 cuts of its faces together."]}}